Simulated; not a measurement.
{"formula": "InAlSb2", "space_group": "I-42d", "property": "point defect", "of": {"defect": "O on Sb's site"}, "method": {"name": "HSE06 supercell at one k-point, with the atoms held where r²SCAN+rVV10 left them after a search in PBEsol, and corrected for its size", "program": "VASP 6.6.1, with our DFT code for the band gap and the permittivities, and pydefect 0.10.1 for the correction", "known_error": "Twenty donors' levels were 0.13 eV from measured ones on average, but the eight deeper than 0.1 eV were 0.3 off and the worst 1.2."}, "notes": ["Charges from +1 to −3 were calculated, in a supercell of 48 atoms whose images lie 11.8 Å apart. There, at one mean-value k-point, away from Γ, VASP relaxed 17 defect structures with PBEsol, and then, with r²SCAN+rVV10, the best at each charge that the defect held. A relaxation stops, often at its first step in the second functional, once it is predicted to gain under 4 meV more in the first or 8 meV in the second, and that gain is counted. One that runs out of steps may have up to 50 meV left. The size correction (after Kumagai and Oba) uses a static permittivity of 13.6 to 13.8 by axis.", "Only the nearest neighbours are listed, so longer bonds may be left out.", "The remaining notes are on the crystal's structure and ground state.", "Without spin–orbit coupling, a narrow gap in r²SCAN+rVV10 of a compound of Sb, Te, Hg or Tl can be too wide as well as too narrow.", "With spin–orbit coupling a gap in r²SCAN+rVV10 is usually too narrow, so it needn't be nearer the real one than the gap without."], "values": {"host_band_gap_eV": 1.33, "stable_charges": [1, -1], "transition_levels": [{"charges": "+1/-1", "above_valence_band_eV": 0.64, "below_conduction_band_eV": 0.69}]}, "structure": {"cell": {"a": 6.335, "c": 12.634}, "sites": [["In", "4a", 0, 0, 0], ["Al", "4b", 0, 0, 0.5], ["Sb", "8d", 0.271, 0.25, 0.125]], "relaxed_in": "r²SCAN+rVV10", "starting_structure": "a calculated one from the Alexandria database"}, "ground_state": {"method": "r²SCAN+rVV10", "program": "our DFT code", "energy_above_hull_meV_per_atom": 0, "magnetic_order": "none"}, "notes_on_the_results": {"notes": ["VASP then ran HSE06 on five of the defect's structures and on the perfect cell, with the atoms held. Those are the states that were stable in r²SCAN or might become so, and the hybrid hasn't tested any other charge. The valence-band top is the perfect cell's highest level, moved by r²SCAN's step from its k-point to the true top, and the gap of 1.3 eV is HSE06's by our DFT code. These values leave out spin–orbit coupling, which narrows the ground state's gap by 0.20 eV.", "As the Fermi level rises through the gap, the defect's charge goes from +1 to −1. (+1/−1) lies 0.64 eV above the valence-band top and 0.69 eV below the conduction-band bottom. It takes more than one electron at once (negative U), and there the charge 0 lies 0.30 eV higher.", "Counting from the valence-band top, the study from r²SCAN+rVV10's energies, in the same gap, has (+1/−1) at 0.39 eV; (−1/−2) at 1.29 eV. Not all of that study's levels are settled.", "At a charge of +1, it has 2 Al at 1.75 Å, where Sb had 2 Al at 2.67 Å and 2 In at 2.82 Å (of which 2 In are now 3.86 to 4.01 Å away), and lies 0.9 Å off the site. At a charge of −1, it has 2 Al at 1.75 Å, where Sb had 2 Al at 2.67 Å and 2 In at 2.82 Å (of which 2 In are now 3.14 to 3.25 Å away), and lies 1.1 Å off the site, and 2 In atoms have moved 0.7 Å towards the defect's site."]}, "run_times": {"this_property": ["Our DFT code, r²SCAN single point, 2 runs (8 atoms): 6 s (36 k-points) and 11 s (147 k-points) on 4 vCPUs (AMD EPYC).", "Our DFT code, r²SCAN single point with band energies, 3 runs (8 atoms): from 6 s (36 k-points, bands at 7 k-points) to 11 s (36 k-points, bands at 39 k-points) on 4 vCPUs (AMD EPYC), summing to 26 s.", "Our DFT code, HSE06 single point with band energies (8 atoms, 75 k-points, bands at 2 k-points): 57 s on 16 vCPUs (AMD EPYC).", "Our DFT code, r²SCAN DFPT Γ-point phonons, permittivity and Born charges with their ground state (8 atoms, 5×5×5 k-mesh, further k-points of its own for the field's response): 41 s on 16 vCPUs (AMD EPYC).", "pydefect, finite-size charge corrections, 22 runs: 2 to 3 s each on 4 vCPUs (AMD EPYC), summing to 52 s.", "Its runs, timed or not, include those on the perfect crystal, and the semilocal search for the defect's structures."]}}